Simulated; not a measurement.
{"formula": "Mg9AgIn2", "space_group": "P4/mmm", "property": "plasma frequency and Fermi velocity", "method": {"name": "r²SCAN", "program": "The DFT code and BoltzTraP2 26.3.1", "known_error": "In our tests on 28 metals, its plasma frequencies missed the measured ones by 13% in the median and were mostly too high, most of all in the magnets Fe and FeSn, at 1.7 and 2.6 times the measured."}, "notes": ["BoltzTraP2 interpolated the bands from 3465 irreducible k-points. The sums over the Fermi surface are at 300 K, without spin–orbit coupling. The plasma frequency is Drude's, unscreened. All electrons are taken to have one mean free path λ, which isn't calculated. Correlations that make electrons heavier are left out."], "structure": {"cell": {"a": 4.419, "c": 13.175}, "sites": [["Mg", "1a", 0, 0, 0], ["Mg", "2e", 0, 0.5, 0.5], ["Mg", "2g", 0, 0, 0.3285], ["Mg", "4i", 0, 0.5, 0.158], ["Ag", "1c", 0.5, 0.5, 0], ["In", "2h", 0.5, 0.5, 0.3291]], "relaxed_in": "r²SCAN", "starting_structure": "a calculated one from the Alexandria database"}, "values": {"plasma_frequency_eV": 6.67, "rms_fermi_velocity_1e5_m_per_s": 9.96, "resistivity_times_mean_free_path_1e-16_ohm_m2": 11.5, "lowest_plasma_frequency_eV": 6.18, "highest_plasma_frequency_eV": 6.9, "resistivity_times_mean_free_path_along_best_axis_1e-16_ohm_m2": 10.9, "resistivity_times_mean_free_path_along_worst_axis_1e-16_ohm_m2": 13.0}, "ground_state": {"method": "r²SCAN", "program": "dft", "energy_above_hull_meV_per_atom": 24, "magnetic_order": "none"}, "notes_on_the_results": {"notes": ["The plasma frequency is 6.90 eV in the ab plane and 6.18 along c, with a root mean square of 6.67. On their own k-mesh, these sums have 0.37 states per eV and atom at the Fermi level.", "The resistivity times λ is 10.9 × 10⁻¹⁶ Ω m² in the ab plane and 13.0 along c, with a harmonic mean of 11.5."]}, "run_times": {"this_property": ["r²SCAN single point with band energies, 13 runs (12 atoms, 243 k-points): from 7 s (bands at 44 k-points) to 36 s (bands at 1,155 k-points) on 16 vCPUs (AMD EPYC), summing to 4.3 min.", "BoltzTraP2, band interpolation and Boltzmann transport, 5 runs (12 atoms): from 12 s (10 bands, 216 irreducible k-points) to 26 s (10 bands, 1,320 irreducible k-points) on 4 vCPUs (AMD EPYC), summing to 83 s.", "BoltzTraP2, band interpolation and Boltzmann transport (12 atoms, 11 bands, 3,465 irreducible k-points): 66 s on 32 vCPUs (Intel Xeon).", "Together these used 1.8 vCPU-hours."]}}